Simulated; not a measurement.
{"formula": "Ca2Ag2F7", "space_group": "C2/m", "property": "electric field gradients and quadrupole couplings", "method": {"name": "r²SCAN", "program": "dft", "known_error": "In our tests on 74 crystals, none a known magnet or with a U, 83 quadrupole couplings lay typically 10% from the measured ones, but small ones can be far off, and in four salts with nearly degenerate d orbitals Fe's Mössbauer splittings were mostly 1.6 to 3 times too large."}, "notes": ["The gradients are for atoms at rest. Vzz is the tensor's principal value of largest size. A coupling is the size of eQVzz/h, for the isotope's tabulated quadrupole moment Q (Stone, IAEA, INDC(NDS)-0833, 2021). A site's number counts its element's sites in the structure's order.", "The gradients are those of the magnetic state, whose order, uneven filling of the orbitals or slight distortion can give a site a gradient or an asymmetry that the structure's symmetry forbids. Where it makes a site's atoms differ, the largest is given. An NQR line leaves out the hyperfine field of that order, which would split it.", "The remaining notes are on the crystal's structure and ground state.", "r²SCAN can choose the wrong magnetic order, or give one to a crystal that really has none."], "caution": "The crystal's structure or ground state is in some doubt; see the notes after the results.", "values": {"sites": {"Ag": {"Vzz_1e21_V_per_m2": 9.33, "asymmetry": 0.11}, "Ca": {"Vzz_1e21_V_per_m2": -1.69, "asymmetry": 0.36, "Vzz_axis": "at 54° to its shortest bond (to F)", "isotope": "43Ca", "quadrupole_coupling_size_MHz": 1.66, "highest_NQR_line_MHz": 0.352}, "F1": {"Vzz_1e21_V_per_m2": 21.1, "asymmetry": 0.02}, "F2": {"Vzz_1e21_V_per_m2": 3.06, "asymmetry": 0.65}, "F3": {"Vzz_1e21_V_per_m2": 3.81, "asymmetry": 0.45}}}, "structure": {"cell": {"a": 6.747, "b": 10.276, "c": 6.05, "beta": 100.91}, "sites": [["Ag", "4i", 0.2687, 0, 0.385], ["Ca", "4g", 0, 0.3174, 0], ["F", "2c", 0, 0, 0.5], ["F", "4i", 0.4456, 0, 0.7706], ["F", "8j", 0.2388, 0.1909, 0.1924]], "relaxed_in": "r²SCAN", "starting_structure": "a calculated one from the Alexandria database"}, "ground_state": {"method": "r²SCAN", "program": "dft", "energy_above_hull_meV_per_atom": 149, "magnetic_order": "ferromagnetic", "kind_of_order_is_decided_in_this_method": false}, "notes_on_the_results": {"notes": ["The remaining notes are on the crystal's structure and ground state.", "The magnetic order is undecided, since the lowest states are too close to rank with confidence.", "The gap depends on the order: in r²SCAN and on the same k-points, another state, with opposed spins and no net moment, has a gap that is 0.08 eV wider.", "Where a spin is spread over several atoms, as here, the gap in r²SCAN was typically about half of HSE06's in our tests."]}, "run_times": {"this_property": ["r²SCAN single point with electric field gradients (11 atoms, 192 k-points, spin-polarised): 29 s on 16 vCPUs (AMD EPYC)."]}}